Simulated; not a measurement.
{"formula": "NiAsP", "space_group": "Pmn2_1", "property": "electric field gradients and quadrupole couplings", "method": {"name": "r²SCAN", "program": "our DFT code", "known_error": "In our tests on 74 crystals, 83 quadrupole couplings of various elements lay typically 10% from the measured ones, and within 25% four times in five, though small ones can be far off."}, "notes": ["The gradients are for atoms at rest. Vzz is the tensor's principal value of largest size. A coupling is the size of eQVzz/h, for the isotope's tabulated quadrupole moment Q (Stone, IAEA, INDC(NDS)-0833, 2021).", "The gradient at Ni is less sure than the known error says. In our repeats of gradients over 0.3 × 10²¹ V/m² that passed our other checks, our DFT code's and VASP's sizes differed by over a quarter at 17 of 48 sites of Ni and 12 of 44 of Ir, against 4% of all others."], "caution": "Some of these results are doubtful; see the notes after them.", "structure": {"cell": {"a": 3.512, "b": 4.56, "c": 5.609}, "sites": [["Ni", "2a", 0, 0.2321, 0], ["As", "2a", 0, 0.4512, 0.3785], ["P", "2a", 0, 0.0453, 0.6302]], "relaxed_in": "r²SCAN", "starting_structure": "a calculated one, made by putting other elements into a structure from the Materials Project or the Crystallography Open Database and relaxing it with the learned potential PET-OMat"}, "values": {"sites": {"Ni": {"Vzz_1e21_V_per_m2": 0.92, "asymmetry": 0.02, "isotope": "61Ni", "quadrupole_coupling_size_MHz": 3.61, "highest_NQR_line_MHz": 1.81}, "As": {"Vzz_1e21_V_per_m2": 5.59, "asymmetry": 0.04, "Vzz_axis": "towards a neighbouring P", "isotope": "75As", "quadrupole_coupling_size_MHz": 42.0, "highest_NQR_line_MHz": 21.0}, "P": {"Vzz_1e21_V_per_m2": 3.5, "asymmetry": 0.04}}}, "ground_state": {"method": "r²SCAN", "program": "our DFT code", "energy_above_hull_meV_per_atom": 21, "magnetic_order": "none"}, "notes_on_the_results": {"notes": ["Among the atoms of As, Vzz lies along 2 different directions.", "By Löwdin's projections, As's p orbital along the axis of Vzz holds 1.02 electrons, and the two across it 1.21 each on average. These counts move charge from anions to cations, so they compare only between sites with like neighbours, and to about 0.03 electron. In our tests an imbalance of under 0.2 electron followed the gradient poorly.", "At Ni and P, a coarser mesh of k-points may change the gradient by up to a quarter, or by 0.04 × 10²¹ V/m² where it is small."]}, "run_times": {"this_property": ["Our DFT code, r²SCAN single point with electric field gradients (6 atoms, 4,420 k-points): 27 s on 16 vCPUs (AMD EPYC).", "Our DFT code, r²SCAN single point with electric field gradients (6 atoms, 2,080 k-points): 55 s on 4 vCPUs (AMD EPYC).", "Our DFT code, r²SCAN single point (6 atoms, 960 k-points): 34 s on 4 vCPUs (AMD EPYC).", "Together these used 13 vCPU-minutes."]}}